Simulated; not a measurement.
{"formula": "RbNaTeCl6", "space_group": "P312", "property": "refractive index and optical absorption", "method": {"name": "r²SCAN with spin–orbit coupling, by independent particles, with the shift that would give HSE06's gap without the coupling, and without excitons, local fields or phonons", "program": "dft", "known_error": "In our tests it missed 15 measured gaps of compounds of Tl, Pb or Bi by 0.4 eV on average, mostly too low, and eight refractive indices were 4% too high."}, "notes": ["Each transition is smeared by 0.1 eV, which limits how well an onset is placed.", "The onsets share the error of HSE06's gap. In our tests on 150 semiconductors to which it gave 1 to 4 eV, HSE06 missed the measured gap by 0.3 eV on average, and was up to about 1 eV too narrow in ionic ones.", "The remaining notes are on the crystal's structure and ground state.", "The gap of a halide in r²SCAN+rVV10 is typically 25 to 35% too narrow, by our tests.", "With spin–orbit coupling a gap in r²SCAN+rVV10 is usually too narrow, so it needn't be nearer the real one than the gap without."], "structure": {"cell": {"a": 6.961, "c": 6.872}, "sites": [["Rb", "1a", 0, 0, 0], ["Na", "1d", "1/3", "2/3", 0.5], ["Te", "1f", "2/3", "1/3", 0.5], ["Cl", "6l", 0.3816, 0.0225, 0.7163]], "relaxed_in": "r²SCAN+rVV10", "starting_structure": "a calculated one from the Alexandria database"}, "values": {"refractive_index_at_long_wavelengths": 1.87, "electronic_permittivity": 3.51, "refractive_index_at_589_nm": 1.97, "birefringence_at_long_wavelengths": 0.003, "birefringence_at_589_nm": 0.007, "abbe_number": 11, "onset_of_direct_absorption_at_1_per_μm_eV": 3.56, "onset_above_band_gap_eV": 0.03, "onset_of_direct_absorption_at_10_per_μm_eV": 3.58, "direct_absorption_at_589_nm_per_μm": 0, "efficiency_of_an_ideal_solar_cell_0.5_μm_thick_by_direct_absorption_percent": 1.0}, "ground_state": {"method": "r²SCAN+rVV10", "program": "dft", "energy_above_hull_meV_per_atom": 42, "magnetic_order": "none"}, "notes_on_the_results": {"notes": ["Every transition is moved up by 0.53 eV, which without the coupling would make the least direct gap 3.91 eV, as in HSE06. The coupling narrows r²SCAN's least direct gap by 0.36 eV, to 3.02 eV, which the shift makes 3.56 eV. It narrows r²SCAN's band gap by 0.36 eV, and the same change turns the 3.88 eV in HSE06 into 3.52 eV.", "Up to 11 eV, the mean ε₂, smoothed by 0.1 eV, has peaks of 4.2 at 3.8 eV, 6.5 at 4.4 eV, 5.6 at 5.7 eV and 7.4 at 6.4 eV.", "Without the coupling, by the same functional and shift, absorption would reach 1 per μm at 3.91 eV, which is 0.03 eV above its band gap of 3.88 eV; the index at 589 nm would be 1.96; the Abbe number would be 12.3; a film's efficiency would be 0.1%."]}, "run_times": {"this_property": ["r²SCAN single point, 2 runs (9 atoms): 6 s (4×4×4 k-mesh) and 11 s (150 k-points) on 4 vCPUs.", "r²SCAN single point with band energies, 3 runs (9 atoms, 4×4×4 k-mesh): from 9 s (bands at 12 k-points) to 15 s (bands at 22 k-points) on 4 vCPUs, summing to 37 s.", "HSE06 single point with band energies (9 atoms, 3×3×3 k-mesh, bands at 4 k-points): 20 s on 16 vCPUs (AMD EPYC).", "r²SCAN+SOC single point with band energies (9 atoms, 4×4×4 k-mesh, with a search for the band edges over many further k-points): 17 s on 16 vCPUs (Intel Xeon).", "r²SCAN+SOC single point with independent-particle optics (9 atoms, 4×4×4 k-mesh, 16×16×16 k-mesh for the optics, 178 bands): 10 min on 16 vCPUs (Intel Xeon).", "r²SCAN single point with independent-particle optics (9 atoms, 4×4×4 k-mesh, 16×16×16 k-mesh for the optics, 89 bands): 90 s on 16 vCPUs (Intel Xeon).", "r²SCAN single point with independent-particle optics (9 atoms, 4×4×4 k-mesh, 89 bands, k·p interpolation between the k-points): 38 s on 4 vCPUs (Intel Xeon).", "Together these used 3.5 vCPU-hours."]}}